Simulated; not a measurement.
{"material": "amorphous Sc₀.₇Zr₀.₃O₁.₂N₀.₃ on GaN", "family": "amorphous insulators on GaN and silicon carbide", "design": {"channel": "GaN", "host": "Sc", "guest": "Zr", "share": 0.3, "nitrogen": 0.2}, "what": "one periodic stack of amorphous Sc₀.₇Zr₀.₃O₁.₂N₀.₃ and GaN(0001), with two interfaces", "formula": "Ga120Sc31Zr13H18N135O59", "method": "Quenched from the melt with the learned potential PET-MAD, and partly relaxed in r²SCAN with the channel's inner planes held. The barriers use this stack's line-up, HSE06 edges for the channel, and dielectric-dependent PBE0 edges for the vibrating glass. The channel is two mirrored halves, whose backs are capped with hydrogen and face each other across a gap.", "check_against_measurements": {"summary": "Barriers for holes were compared with 18 photoemission values from three groups, mostly of simple oxides on GaN. A change of insulator within one group's values was 0.63 eV off, against 1.03 eV for predicting no change, but among the metal oxides alone it was hardly better than predicting no change. Barriers for electrons failed the same check (1.6 eV off, no better than no change), and oxynitrides, the interface's own dipole and the other properties are unchecked.", "properties": {"barrier for holes": {"bar": "missed, with an error in a change of 0.63 eV, where 0.5 was allowed and predicting no change gives 1.03", "least_change_taken_as_resolved": "0.65 eV"}}, "failed": {"barrier for electrons": "an error in a change of 1.63 eV, against a bar of 0.50 and 1.60 for predicting no change"}}, "known_limit": "Against 12 measured cases on GaN and SiC, ten of this method's conduction edges were within about 0.8 eV, as often high as low. MgO's was about 3 eV too low, and that of an oxide of Al and Ti 1.5 eV too high. So a change in the barrier for electrons between insulators was no better than predicting none.", "caveats": ["By our own rule, a cell is partly crystallised if its cations' strongest Bragg peak is over half a perfect crystal's. Glassy ones have 0.15 to 0.4 of it, and some lie between.", "The hybrid's gaps of these glasses can miss those of real films by about 2 eV either way. Silica's is 9.9 eV against a measured 8.9 (Afanas'ev and Stesmans, 2000), and MgO's barriers on GaN are 2.3 eV for holes and 0.1 for electrons, against a measured 1.2 and 2.8 (Supardan and colleagues, 2019)."], "quench_ps": 13.8, "partly_crystallised": false, "strongest_bragg_peak_of_the_cations": 0.304, "barriers_ev": {"electrons": 2.315, "holes": -1.104}, "r2scan_gap_at_one_k_point_ev": 0.569, "largest_force_left_ev_angstrom": 0.13, "structure_from_learned_potential": {"lattice_angstrom": [[9.567, 5.524, 0.0], [-9.567, 5.524, 0.0], [0.0, 0.0, 46.689]], "sites_fractional": [["Ga", 0.0005, 0.505, 0.6009], ["Ga", 0.1681, 0.8377, 0.5998], ["Ga", 0.004, 0.0059, 0.6005], ["Ga", 0.1698, 0.337, 0.6014], ["Ga", 0.3346, 0.6707, 0.5996], ["Ga", 0.3341, 0.1725, 0.6018], ["Ga", 0.5023, 0.5051, 0.6032], ["Ga", 0.6654, 0.8327, 0.6003], ["Ga", 0.4997, 0.0041, 0.6001], ["Ga", 0.6669, 0.3392, 0.6014], ["Ga", 0.8314, 0.6704, 0.6003], ["Ga", 0.835, 0.1692, 0.5925], ["N", 0.167, 0.6697, 0.5866], ["N", 0.3349, 0.0066, 0.5871], ["N", 0.1689, 0.1714, 0.587], ["N", 0.3343, 0.5029, 0.5873], ["N", 0.5013, 0.8387, 0.5867], ["N", 0.5004, 0.3366, 0.5877], ["N", 0.6659, 0.6683, 0.5864], ["N", 0.8345, 0.0013, 0.5871], ["N", 0.6681, 0.1716, 0.5873], ["N", 0.8332, 0.5032, 0.5872], ["N", 0.9998, 0.8371, 0.5871], ["N", 0.0026, 0.3376, 0.5875], ["Ga", 0.167, 0.6673, 0.545], ["Ga", 0.3332, 0.0012, 0.5452], ["Ga", 0.1676, 0.1675, 0.5453], ["Ga", 0.3344, 0.5004, 0.5456], ["Ga", 0.5, 0.8337, 0.545], ["Ga", 0.4996, 0.3341, 0.5458], ["Ga", 0.666, 0.6658, 0.5451], ["Ga", 0.8335, 0.9978, 0.5443], ["Ga", 0.6647, 0.1674, 0.5443], ["Ga", 0.8332, 0.5005, 0.5454], ["Ga", 0.9998, 0.8333, 0.5452], ["Ga", 0.0031, 0.3363, 0.5444], ["N", 0.0, 0.5, 0.5316], ["N", 0.1667, 0.8333, 0.5316], ["N", 0.0, 0.0, 0.5316], ["N", 0.1667, 0.3333, 0.5316], ["N", 0.3333, 0.6667, 0.5316], ["N", 0.3333, 0.1667, 0.5316], ["N", 0.5, 0.5, 0.5316], ["N", 0.6667, 0.8333, 0.5316], ["N", 0.5, 0.0, 0.5316], ["N", 0.6667, 0.3333, 0.5316], ["N", 0.8333, 0.6667, 0.5316], ["N", 0.8333, 0.1667, 0.5316], ["Ga", 0.0, 0.5, 0.4897], ["Ga", 0.1667, 0.8333, 0.4897], ["Ga", 0.0, 0.0, 0.4897], ["Ga", 0.1667, 0.3333, 0.4897], ["Ga", 0.3333, 0.6667, 0.4897], ["Ga", 0.3333, 0.1667, 0.4897], ["Ga", 0.5, 0.5, 0.4897], ["Ga", 0.6667, 0.8333, 0.4897], ["Ga", 0.5, 0.0, 0.4897], ["Ga", 0.6667, 0.3333, 0.4897], ["Ga", 0.8333, 0.6667, 0.4897], ["Ga", 0.8333, 0.1667, 0.4897], ["N", 0.1667, 0.6667, 0.476], ["N", 0.3333, 1.0, 0.476], ["N", 0.1667, 0.1667, 0.476], ["N", 0.3333, 0.5, 0.476], ["N", 0.5, 0.8333, 0.476], ["N", 0.5, 0.3333, 0.476], ["N", 0.6667, 0.6667, 0.476], ["N", 0.8333, 1.0, 0.476], ["N", 0.6667, 0.1667, 0.476], ["N", 0.8333, 0.5, 0.476], ["N", 0.0, 0.8333, 0.476], ["N", 1.0, 0.3333, 0.476], ["Ga", 0.1667, 0.6667, 0.4341], ["Ga", 0.3333, 1.0, 0.4341], ["Ga", 0.1667, 0.1667, 0.4341], ["Ga", 0.3333, 0.5, 0.4341], ["Ga", 0.5, 0.8333, 0.4341], ["Ga", 0.5, 0.3333, 0.4341], ["Ga", 0.6667, 0.6667, 0.4341], ["Ga", 0.8333, 1.0, 0.4341], ["Ga", 0.6667, 0.1667, 0.4341], ["Ga", 0.8333, 0.5, 0.4341], ["Ga", 0.0, 0.8333, 0.4341], ["Ga", 1.0, 0.3333, 0.4341], ["N", 0.0, 0.5, 0.4204], ["N", 0.1667, 0.8333, 0.4204], ["N", 0.0, 0.0, 0.4204], ["N", 0.1667, 0.3333, 0.4204], ["N", 0.3333, 0.6667, 0.4204], ["N", 0.3333, 0.1667, 0.4204], ["N", 0.5, 0.5, 0.4204], ["N", 0.6667, 0.8333, 0.4204], ["N", 0.5, 0.0, 0.4204], ["N", 0.6667, 0.3333, 0.4204], ["N", 0.8333, 0.6667, 0.4204], ["N", 0.8333, 0.1667, 0.4204], ["Ga", 0.0, 0.5, 0.3784], ["Ga", 0.1667, 0.8333, 0.3784], ["Ga", 0.0, 0.0, 0.3784], ["Ga", 0.1667, 0.3333, 0.3784], ["Ga", 0.3333, 0.6667, 0.3784], ["Ga", 0.3333, 0.1667, 0.3784], ["Ga", 0.5, 0.5, 0.3784], ["Ga", 0.6667, 0.8333, 0.3784], ["Ga", 0.5, 0.0, 0.3784], ["Ga", 0.6667, 0.3333, 0.3784], ["Ga", 0.8333, 0.6667, 0.3784], ["Ga", 0.8333, 0.1667, 0.3784], ["N", 0.1667, 0.6667, 0.3647], ["N", 0.3333, 1.0, 0.3647], ["N", 0.1667, 0.1667, 0.3647], ["N", 0.3333, 0.5, 0.3647], ["N", 0.5, 0.8333, 0.3647], ["N", 0.5, 0.3333, 0.3647], ["N", 0.6667, 0.6667, 0.3647], ["N", 0.8333, 1.0, 0.3647], ["N", 0.6667, 0.1667, 0.3647], ["N", 0.8333, 0.5, 0.3647], ["N", 0.0, 0.8333, 0.3647], ["N", 1.0, 0.3333, 0.3647], ["H", 0.3333, 1.0, 0.3429], ["H", 0.1667, 0.1667, 0.3429], ["H", 0.3333, 0.5, 0.3429], ["H", 0.5, 0.8333, 0.3429], ["H", 0.6667, 0.6667, 0.3429], ["H", 0.6667, 0.1667, 0.3429], ["H", 0.8333, 0.5, 0.3429], ["H", 0.0, 0.8333, 0.3429], ["H", 1.0, 0.3333, 0.3429], ["Ga", 0.9934, 0.499, 0.0002], ["Ga", 0.1651, 0.8303, 0.9997], ["Ga", 0.0023, 0.9938, 0.9998], ["Ga", 0.167, 0.3307, 0.0079], ["Ga", 0.3277, 0.6622, 0.9991], ["Ga", 0.3379, 0.1654, 0.9998], ["Ga", 0.4988, 0.4942, 0.0003], ["Ga", 0.6619, 0.8247, 0.9991], ["Ga", 0.5027, 0.9933, 0.9997], ["Ga", 0.6686, 0.334, 0.0007], ["Ga", 0.8332, 0.6633, 0.0023], ["Ga", 0.8302, 0.1614, 0.0068], ["N", 0.165, 0.6634, 0.0137], ["N", 0.3355, 0.997, 0.0129], ["N", 0.1679, 0.1634, 0.0134], ["N", 0.3323, 0.4989, 0.0141], ["N", 0.4968, 0.8253, 0.0134], ["N", 0.5, 0.3304, 0.0142], ["N", 0.6632, 0.6618, 0.0141], ["N", 0.8323, 0.9943, 0.0126], ["N", 0.6661, 0.1649, 0.0145], ["N", 0.8301, 0.4964, 0.0158], ["N", 0.0009, 0.8299, 0.015], ["N", 0.9983, 0.3305, 0.0135], ["Ga", 0.167, 0.6671, 0.0555], ["Ga", 0.3335, 0.9991, 0.0552], ["Ga", 0.1672, 0.1642, 0.0565], ["Ga", 0.3357, 0.5026, 0.0566], ["Ga", 0.4996, 0.8323, 0.0554], ["Ga", 0.5002, 0.3332, 0.0559], ["Ga", 0.6663, 0.666, 0.0558], ["Ga", 0.833, 0.9971, 0.0561], ["Ga", 0.6647, 0.1667, 0.0567], ["Ga", 0.8327, 0.4997, 0.0566], ["Ga", 0.0006, 0.8321, 0.0562], ["Ga", 0.9995, 0.3348, 0.0573], ["N", 0.0, 0.5, 0.0693], ["N", 0.1667, 0.8333, 0.0693], ["N", 0.0, 0.0, 0.0693], ["N", 0.1667, 0.3333, 0.0693], ["N", 0.3333, 0.6667, 0.0693], ["N", 0.3333, 0.1667, 0.0693], ["N", 0.5, 0.5, 0.0693], ["N", 0.6667, 0.8333, 0.0693], ["N", 0.5, 0.0, 0.0693], ["N", 0.6667, 0.3333, 0.0693], ["N", 0.8333, 0.6667, 0.0693], ["N", 0.8333, 0.1667, 0.0693], ["Ga", 0.0, 0.5, 0.1113], ["Ga", 0.1667, 0.8333, 0.1113], ["Ga", 0.0, 0.0, 0.1113], ["Ga", 0.1667, 0.3333, 0.1113], ["Ga", 0.3333, 0.6667, 0.1113], ["Ga", 0.3333, 0.1667, 0.1113], ["Ga", 0.5, 0.5, 0.1113], ["Ga", 0.6667, 0.8333, 0.1113], ["Ga", 0.5, 0.0, 0.1113], ["Ga", 0.6667, 0.3333, 0.1113], ["Ga", 0.8333, 0.6667, 0.1113], ["Ga", 0.8333, 0.1667, 0.1113], ["N", 0.1667, 0.6667, 0.125], ["N", 0.3333, 1.0, 0.125], ["N", 0.1667, 0.1667, 0.125], ["N", 0.3333, 0.5, 0.125], ["N", 0.5, 0.8333, 0.125], ["N", 0.5, 0.3333, 0.125], ["N", 0.6667, 0.6667, 0.125], ["N", 0.8333, 1.0, 0.125], ["N", 0.6667, 0.1667, 0.125], ["N", 0.8333, 0.5, 0.125], ["N", 0.0, 0.8333, 0.125], ["N", 1.0, 0.3333, 0.125], ["Ga", 0.1667, 0.6667, 0.1669], ["Ga", 0.3333, 1.0, 0.1669], ["Ga", 0.1667, 0.1667, 0.1669], ["Ga", 0.3333, 0.5, 0.1669], ["Ga", 0.5, 0.8333, 0.1669], ["Ga", 0.5, 0.3333, 0.1669], ["Ga", 0.6667, 0.6667, 0.1669], ["Ga", 0.8333, 1.0, 0.1669], ["Ga", 0.6667, 0.1667, 0.1669], ["Ga", 0.8333, 0.5, 0.1669], ["Ga", 0.0, 0.8333, 0.1669], ["Ga", 1.0, 0.3333, 0.1669], ["N", 0.0, 0.5, 0.1806], ["N", 0.1667, 0.8333, 0.1806], ["N", 0.0, 0.0, 0.1806], ["N", 0.1667, 0.3333, 0.1806], ["N", 0.3333, 0.6667, 0.1806], ["N", 0.3333, 0.1667, 0.1806], ["N", 0.5, 0.5, 0.1806], ["N", 0.6667, 0.8333, 0.1806], ["N", 0.5, 0.0, 0.1806], ["N", 0.6667, 0.3333, 0.1806], ["N", 0.8333, 0.6667, 0.1806], ["N", 0.8333, 0.1667, 0.1806], ["Ga", 0.0, 0.5, 0.2225], ["Ga", 0.1667, 0.8333, 0.2225], ["Ga", 0.0, 0.0, 0.2225], ["Ga", 0.1667, 0.3333, 0.2225], ["Ga", 0.3333, 0.6667, 0.2225], ["Ga", 0.3333, 0.1667, 0.2225], ["Ga", 0.5, 0.5, 0.2225], ["Ga", 0.6667, 0.8333, 0.2225], ["Ga", 0.5, 0.0, 0.2225], ["Ga", 0.6667, 0.3333, 0.2225], ["Ga", 0.8333, 0.6667, 0.2225], ["Ga", 0.8333, 0.1667, 0.2225], ["N", 0.1667, 0.6667, 0.2362], ["N", 0.3333, 1.0, 0.2362], ["N", 0.1667, 0.1667, 0.2362], ["N", 0.3333, 0.5, 0.2362], ["N", 0.5, 0.8333, 0.2362], ["N", 0.5, 0.3333, 0.2362], ["N", 0.6667, 0.6667, 0.2362], ["N", 0.8333, 1.0, 0.2362], ["N", 0.6667, 0.1667, 0.2362], ["N", 0.8333, 0.5, 0.2362], ["N", 0.0, 0.8333, 0.2362], ["N", 1.0, 0.3333, 0.2362], ["H", 0.3333, 1.0, 0.2581], ["H", 0.1667, 0.1667, 0.2581], ["H", 0.3333, 0.5, 0.2581], ["H", 0.5, 0.8333, 0.2581], ["H", 0.6667, 0.6667, 0.2581], ["H", 0.6667, 0.1667, 0.2581], ["H", 0.8333, 0.5, 0.2581], ["H", 0.0, 0.8333, 0.2581], ["H", 1.0, 0.3333, 0.2581], ["O", 0.4963, 0.9106, 0.7461], ["Sc", 0.9887, 0.8436, 0.6626], ["Sc", 0.5402, 0.1756, 0.8137], ["Zr", 0.0053, 0.0726, 0.8939], ["Sc", 0.1656, 0.6707, 0.663], ["O", 0.6705, 0.3399, 0.6413], ["N", 0.2214, 0.7429, 0.7453], ["O", 0.923, 0.5681, 0.848], ["Zr", 0.9312, 0.7119, 0.8777], ["N", 0.0118, 0.691, 0.6847], ["O", 0.0213, 0.0236, 0.64], ["Sc", 0.8392, 0.756, 0.7522], ["O", 0.5605, 0.7848, 0.9052], ["O", 0.2282, 0.3793, 0.8302], ["Zr", 0.3412, 0.8189, 0.7818], ["Sc", 0.5044, 0.352, 0.6669], ["Sc", 0.4882, 0.1473, 0.8799], ["N", 0.3239, 0.8395, 0.6894], ["O", 0.507, 0.0181, 0.64], ["Zr", 0.3926, 0.3361, 0.927], ["O", 0.0581, 0.869, 0.85], ["O", 0.6561, 0.8054, 0.9596], ["O", 0.6697, 0.335, 0.9613], ["O", 0.9231, 0.28, 0.825], ["N", 0.7721, 0.7073, 0.8529], ["Sc", 0.7531, 0.0899, 0.8345], ["O", 0.6533, 0.5826, 0.7438], ["O", 0.3114, 0.6438, 0.9584], ["O", 0.4327, 0.4495, 0.793], ["O", 0.2093, 0.5373, 0.6926], ["N", 0.5064, 0.5104, 0.6431], ["Zr", 0.8561, 0.2655, 0.7757], ["O", 0.3369, 0.6789, 0.6395], ["Sc", 0.7347, 0.4617, 0.7254], ["O", 0.4861, 0.766, 0.7916], ["N", 0.506, 0.1663, 0.6909], ["O", 0.8298, 0.679, 0.6403], ["O", 0.1739, 0.3338, 0.6412], ["Zr", 0.1289, 0.6469, 0.9395], ["O", 0.8112, 0.9269, 0.7482], ["Sc", 0.2202, 0.0059, 0.8273], ["O", 0.014, 0.8968, 0.9072], ["Zr", 0.3447, 0.0103, 0.6678], ["Sc", 0.4231, 0.3741, 0.8337], ["Sc", 0.5279, 0.1505, 0.9401], ["N", 0.6724, 0.1151, 0.7946], ["N", 0.5645, 0.2987, 0.749], ["O", 0.7589, 0.1455, 0.7391], ["Zr", 0.1223, 0.8121, 0.7182], ["O", 0.1975, 0.1902, 0.9154], ["N", 0.9835, 0.6046, 0.9093], ["Zr", 0.1722, 0.3842, 0.7232], ["Sc", 0.0755, 0.0861, 0.761], ["O", 0.8021, 0.3668, 0.694], ["O", 0.0309, 0.1787, 0.7014], ["O", 0.8254, 0.6621, 0.9631], ["Sc", 0.6549, 0.9712, 0.9259], ["O", 0.0323, 0.4073, 0.746], ["O", 0.1661, 0.9982, 0.6872], ["O", 0.3327, 0.1777, 0.6426], ["O", 0.6589, 0.8287, 0.6392], ["Sc", 0.8267, 0.0145, 0.7085], ["Zr", 0.8821, 0.8771, 0.8276], ["Sc", 0.3407, 0.5145, 0.6622], ["Sc", 0.598, 0.6557, 0.8792], ["O", 0.3549, 0.5358, 0.7391], ["N", 0.973, 0.5071, 0.9613], ["O", 0.1743, 0.846, 0.6392], ["O", 0.9996, 0.5127, 0.64], ["O", 0.6295, 0.1216, 0.909], ["N", 0.3714, 0.1729, 0.8469], ["Zr", 0.155, 0.1763, 0.6682], ["Sc", 0.0228, 0.4917, 0.8262], ["O", 0.1745, 0.8298, 0.9596], ["O", 0.9851, 0.1854, 0.7793], ["O", 0.5965, 0.1137, 0.8496], ["O", 0.6074, 0.3824, 0.8225], ["O", 0.464, 0.4776, 0.9613], ["Zr", 0.459, 0.4151, 0.7531], ["Sc", 0.6781, 0.1965, 0.6704], ["O", 0.3224, 0.3466, 0.6882], ["O", 0.5463, 0.3186, 0.9098], ["N", 0.9391, 0.0678, 0.8532], ["O", 0.353, 0.0332, 0.9121], ["Sc", 0.0492, 0.5784, 0.7641], ["N", 0.8896, 0.4615, 0.7926], ["Sc", 0.5228, 0.858, 0.6617], ["O", 0.8395, 0.8513, 0.6889], ["Sc", 0.3639, 0.5782, 0.8111], ["O", 0.9275, 0.634, 0.74], ["O", 0.8564, 0.7397, 0.7942], ["O", 0.0182, 0.9711, 0.9621], ["Sc", 0.0613, 0.2089, 0.8207], ["O", 0.6719, 0.5136, 0.6877], ["Sc", 0.1879, 0.9998, 0.9353], ["Sc", 0.8462, 0.5166, 0.6642], ["O", 0.0515, 0.9113, 0.7441], ["O", 0.3516, 0.1693, 0.9601], ["O", 0.7409, 0.9247, 0.8127], ["Sc", 0.8463, 0.8364, 0.938], ["O", 0.5511, 0.0062, 0.9618], ["N", 0.8523, 0.0176, 0.9207], ["O", 0.2394, 0.2612, 0.7465], ["O", 0.0955, 0.0496, 0.8034], ["Sc", 0.4781, 0.6503, 0.9388], ["Sc", 0.3714, 0.7207, 0.719], ["Sc", 0.6631, 0.9405, 0.7734], ["O", 0.4734, 0.5735, 0.8464], ["Sc", 0.7882, 0.5533, 0.8165], ["O", 0.7551, 0.6491, 0.91], ["Sc", 0.6673, 0.6839, 0.6677], ["Sc", 0.5663, 0.1221, 0.7324], ["N", 0.1999, 0.6312, 0.8027], ["Zr", 0.806, 0.5134, 0.9357], ["O", 0.5027, 0.6999, 0.6874], ["O", 0.3534, 0.9906, 0.8004], ["O", 0.6809, 0.0224, 0.6843], ["O", 0.4309, 0.5087, 0.9069]]}, "structure_after_r2scan": {"lattice_angstrom": [[9.567, 5.524, 0.0], [-9.567, 5.524, 0.0], [0.0, 0.0, 46.689]], "sites_fractional": [["Ga", 0.0005, 0.5056, 0.6016], ["Ga", 0.1688, 0.8377, 0.6005], ["Ga", 0.005, 0.0064, 0.6007], ["Ga", 0.1706, 0.3371, 0.6017], ["Ga", 0.3344, 0.6703, 0.6], ["Ga", 0.3352, 0.1725, 0.6025], ["Ga", 0.5031, 0.505, 0.6038], ["Ga", 0.6648, 0.832, 0.6006], ["Ga", 0.4993, 0.0036, 0.6006], ["Ga", 0.6676, 0.3388, 0.6026], ["Ga", 0.8314, 0.6702, 0.6009], ["Ga", 0.8352, 0.1691, 0.5936], ["N", 0.1669, 0.6697, 0.5867], ["N", 0.3352, 0.0066, 0.5872], ["N", 0.1702, 0.1719, 0.587], ["N", 0.3349, 0.5031, 0.5873], ["N", 0.5011, 0.8386, 0.5867], ["N", 0.5017, 0.3363, 0.588], ["N", 0.6667, 0.6685, 0.5865], ["N", 0.8347, 0.0014, 0.5872], ["N", 0.6683, 0.1715, 0.5875], ["N", 0.8329, 0.503, 0.5875], ["N", 0.0003, 0.8371, 0.5873], ["N", 0.0027, 0.3377, 0.5877], ["Ga", 0.167, 0.6673, 0.5454], ["Ga", 0.3332, 0.0013, 0.5457], ["Ga", 0.1681, 0.1677, 0.5456], ["Ga", 0.3345, 0.5005, 0.5459], ["Ga", 0.4999, 0.8337, 0.5454], ["Ga", 0.4998, 0.3341, 0.5464], ["Ga", 0.6661, 0.6657, 0.5455], ["Ga", 0.8334, 0.9979, 0.5448], ["Ga", 0.6648, 0.1676, 0.5449], ["Ga", 0.8329, 0.5005, 0.5459], ["Ga", 0.9998, 0.8332, 0.5457], ["Ga", 0.003, 0.3363, 0.545], ["N", 0.0, 0.5, 0.5316], ["N", 0.1667, 0.8333, 0.5316], ["N", 0.0, 0.0, 0.5316], ["N", 0.1667, 0.3333, 0.5316], ["N", 0.3333, 0.6667, 0.5316], ["N", 0.3333, 0.1667, 0.5316], ["N", 0.5, 0.5, 0.5316], ["N", 0.6667, 0.8333, 0.5316], ["N", 0.5, 0.0, 0.5316], ["N", 0.6667, 0.3333, 0.5316], ["N", 0.8333, 0.6667, 0.5316], ["N", 0.8333, 0.1667, 0.5316], ["Ga", 0.0, 0.5, 0.4897], ["Ga", 0.1667, 0.8333, 0.4897], ["Ga", 0.0, 0.0, 0.4897], ["Ga", 0.1667, 0.3333, 0.4897], ["Ga", 0.3333, 0.6667, 0.4897], ["Ga", 0.3333, 0.1667, 0.4897], ["Ga", 0.5, 0.5, 0.4897], ["Ga", 0.6667, 0.8333, 0.4897], ["Ga", 0.5, 0.0, 0.4897], ["Ga", 0.6667, 0.3333, 0.4897], ["Ga", 0.8333, 0.6667, 0.4897], ["Ga", 0.8333, 0.1667, 0.4897], ["N", 0.1667, 0.6667, 0.476], ["N", 0.3333, 1.0, 0.476], ["N", 0.1667, 0.1667, 0.476], ["N", 0.3333, 0.5, 0.476], ["N", 0.5, 0.8333, 0.476], ["N", 0.5, 0.3333, 0.476], ["N", 0.6667, 0.6667, 0.476], ["N", 0.8333, 1.0, 0.476], ["N", 0.6667, 0.1667, 0.476], ["N", 0.8333, 0.5, 0.476], ["N", 0.0, 0.8333, 0.476], ["N", 1.0, 0.3333, 0.476], ["Ga", 0.1667, 0.6667, 0.4341], ["Ga", 0.3333, 1.0, 0.4341], ["Ga", 0.1667, 0.1667, 0.4341], ["Ga", 0.3333, 0.5, 0.4341], ["Ga", 0.5, 0.8333, 0.4341], ["Ga", 0.5, 0.3333, 0.4341], ["Ga", 0.6667, 0.6667, 0.4341], ["Ga", 0.8333, 1.0, 0.4341], ["Ga", 0.6667, 0.1667, 0.4341], ["Ga", 0.8333, 0.5, 0.4341], ["Ga", 0.0, 0.8333, 0.4341], ["Ga", 1.0, 0.3333, 0.4341], ["N", 0.0, 0.5, 0.4204], ["N", 0.1667, 0.8333, 0.4204], ["N", 0.0, 0.0, 0.4204], ["N", 0.1667, 0.3333, 0.4204], ["N", 0.3333, 0.6667, 0.4204], ["N", 0.3333, 0.1667, 0.4204], ["N", 0.5, 0.5, 0.4204], ["N", 0.6667, 0.8333, 0.4204], ["N", 0.5, 0.0, 0.4204], ["N", 0.6667, 0.3333, 0.4204], ["N", 0.8333, 0.6667, 0.4204], ["N", 0.8333, 0.1667, 0.4204], ["Ga", 0.0, 0.5, 0.3784], ["Ga", 0.1667, 0.8333, 0.3784], ["Ga", 0.0, 0.0, 0.3784], ["Ga", 0.1667, 0.3333, 0.3784], ["Ga", 0.3333, 0.6667, 0.3784], ["Ga", 0.3333, 0.1667, 0.3784], ["Ga", 0.5, 0.5, 0.3784], ["Ga", 0.6667, 0.8333, 0.3784], ["Ga", 0.5, 0.0, 0.3784], ["Ga", 0.6667, 0.3333, 0.3784], ["Ga", 0.8333, 0.6667, 0.3784], ["Ga", 0.8333, 0.1667, 0.3784], ["N", 0.1667, 0.6667, 0.3647], ["N", 0.3333, 1.0, 0.3647], ["N", 0.1667, 0.1667, 0.3647], ["N", 0.3333, 0.5, 0.3647], ["N", 0.5, 0.8333, 0.3647], ["N", 0.5, 0.3333, 0.3647], ["N", 0.6667, 0.6667, 0.3647], ["N", 0.8333, 1.0, 0.3647], ["N", 0.6667, 0.1667, 0.3647], ["N", 0.8333, 0.5, 0.3647], ["N", 0.0, 0.8333, 0.3647], ["N", 1.0, 0.3333, 0.3647], ["H", 0.3333, 1.0, 0.3429], ["H", 0.1667, 0.1667, 0.3429], ["H", 0.3333, 0.5, 0.3429], ["H", 0.5, 0.8333, 0.3429], ["H", 0.6667, 0.6667, 0.3429], ["H", 0.6667, 0.1667, 0.3429], ["H", 0.8333, 0.5, 0.3429], ["H", 0.0, 0.8333, 0.3429], ["H", 1.0, 0.3333, 0.3429], ["Ga", 0.9929, 0.4997, 0.9991], ["Ga", 0.1659, 0.8317, 0.9984], ["Ga", 0.0017, 0.9936, 0.9995], ["Ga", 0.1675, 0.3309, 0.0065], ["Ga", 0.3273, 0.6617, 0.9978], ["Ga", 0.339, 0.1666, 0.9997], ["Ga", 0.4981, 0.4916, 0.9985], ["Ga", 0.6597, 0.8229, 0.9979], ["Ga", 0.5018, 0.9939, 0.999], ["Ga", 0.6697, 0.3343, 0.0005], ["Ga", 0.8321, 0.6624, 0.001], ["Ga", 0.8296, 0.1612, 0.0058], ["N", 0.1654, 0.6643, 0.0132], ["N", 0.3352, 0.997, 0.0129], ["N", 0.1676, 0.1637, 0.0135], ["N", 0.3331, 0.4989, 0.0134], ["N", 0.4961, 0.8254, 0.0129], ["N", 0.5012, 0.3314, 0.0144], ["N", 0.6617, 0.6605, 0.0135], ["N", 0.8309, 0.9934, 0.0123], ["N", 0.6657, 0.1641, 0.0146], ["N", 0.8309, 0.4976, 0.0157], ["N", 0.0007, 0.8291, 0.0145], ["N", 0.9986, 0.3304, 0.0133], ["Ga", 0.1672, 0.6674, 0.0548], ["Ga", 0.3333, 0.9988, 0.0548], ["Ga", 0.1672, 0.1646, 0.056], ["Ga", 0.3359, 0.5027, 0.0558], ["Ga", 0.4993, 0.8321, 0.0547], ["Ga", 0.5004, 0.3338, 0.0555], ["Ga", 0.6659, 0.6655, 0.055], ["Ga", 0.8326, 0.9968, 0.0555], ["Ga", 0.6646, 0.1666, 0.0563], ["Ga", 0.8328, 0.5001, 0.0561], ["Ga", 0.0005, 0.8316, 0.0555], ["Ga", 0.9997, 0.3348, 0.0566], ["N", 0.0, 0.5, 0.0693], ["N", 0.1667, 0.8333, 0.0693], ["N", 0.0, 0.0, 0.0693], ["N", 0.1667, 0.3333, 0.0693], ["N", 0.3333, 0.6667, 0.0693], ["N", 0.3333, 0.1667, 0.0693], ["N", 0.5, 0.5, 0.0693], ["N", 0.6667, 0.8333, 0.0693], ["N", 0.5, 0.0, 0.0693], ["N", 0.6667, 0.3333, 0.0693], ["N", 0.8333, 0.6667, 0.0693], ["N", 0.8333, 0.1667, 0.0693], ["Ga", 0.0, 0.5, 0.1113], ["Ga", 0.1667, 0.8333, 0.1113], ["Ga", 0.0, 0.0, 0.1113], ["Ga", 0.1667, 0.3333, 0.1113], ["Ga", 0.3333, 0.6667, 0.1113], ["Ga", 0.3333, 0.1667, 0.1113], ["Ga", 0.5, 0.5, 0.1113], ["Ga", 0.6667, 0.8333, 0.1113], ["Ga", 0.5, 0.0, 0.1113], ["Ga", 0.6667, 0.3333, 0.1113], ["Ga", 0.8333, 0.6667, 0.1113], ["Ga", 0.8333, 0.1667, 0.1113], ["N", 0.1667, 0.6667, 0.125], ["N", 0.3333, 1.0, 0.125], ["N", 0.1667, 0.1667, 0.125], ["N", 0.3333, 0.5, 0.125], ["N", 0.5, 0.8333, 0.125], ["N", 0.5, 0.3333, 0.125], ["N", 0.6667, 0.6667, 0.125], ["N", 0.8333, 1.0, 0.125], ["N", 0.6667, 0.1667, 0.125], ["N", 0.8333, 0.5, 0.125], ["N", 0.0, 0.8333, 0.125], ["N", 1.0, 0.3333, 0.125], ["Ga", 0.1667, 0.6667, 0.1669], ["Ga", 0.3333, 1.0, 0.1669], ["Ga", 0.1667, 0.1667, 0.1669], ["Ga", 0.3333, 0.5, 0.1669], ["Ga", 0.5, 0.8333, 0.1669], ["Ga", 0.5, 0.3333, 0.1669], ["Ga", 0.6667, 0.6667, 0.1669], ["Ga", 0.8333, 1.0, 0.1669], ["Ga", 0.6667, 0.1667, 0.1669], ["Ga", 0.8333, 0.5, 0.1669], ["Ga", 0.0, 0.8333, 0.1669], ["Ga", 1.0, 0.3333, 0.1669], ["N", 0.0, 0.5, 0.1806], ["N", 0.1667, 0.8333, 0.1806], ["N", 0.0, 0.0, 0.1806], ["N", 0.1667, 0.3333, 0.1806], ["N", 0.3333, 0.6667, 0.1806], ["N", 0.3333, 0.1667, 0.1806], ["N", 0.5, 0.5, 0.1806], ["N", 0.6667, 0.8333, 0.1806], ["N", 0.5, 0.0, 0.1806], ["N", 0.6667, 0.3333, 0.1806], ["N", 0.8333, 0.6667, 0.1806], ["N", 0.8333, 0.1667, 0.1806], ["Ga", 0.0, 0.5, 0.2225], ["Ga", 0.1667, 0.8333, 0.2225], ["Ga", 0.0, 0.0, 0.2225], ["Ga", 0.1667, 0.3333, 0.2225], ["Ga", 0.3333, 0.6667, 0.2225], ["Ga", 0.3333, 0.1667, 0.2225], ["Ga", 0.5, 0.5, 0.2225], ["Ga", 0.6667, 0.8333, 0.2225], ["Ga", 0.5, 0.0, 0.2225], ["Ga", 0.6667, 0.3333, 0.2225], ["Ga", 0.8333, 0.6667, 0.2225], ["Ga", 0.8333, 0.1667, 0.2225], ["N", 0.1667, 0.6667, 0.2362], ["N", 0.3333, 1.0, 0.2362], ["N", 0.1667, 0.1667, 0.2362], ["N", 0.3333, 0.5, 0.2362], ["N", 0.5, 0.8333, 0.2362], ["N", 0.5, 0.3333, 0.2362], ["N", 0.6667, 0.6667, 0.2362], ["N", 0.8333, 1.0, 0.2362], ["N", 0.6667, 0.1667, 0.2362], ["N", 0.8333, 0.5, 0.2362], ["N", 0.0, 0.8333, 0.2362], ["N", 1.0, 0.3333, 0.2362], ["H", 0.3333, 1.0, 0.2581], ["H", 0.1667, 0.1667, 0.2581], ["H", 0.3333, 0.5, 0.2581], ["H", 0.5, 0.8333, 0.2581], ["H", 0.6667, 0.6667, 0.2581], ["H", 0.6667, 0.1667, 0.2581], ["H", 0.8333, 0.5, 0.2581], ["H", 0.0, 0.8333, 0.2581], ["H", 1.0, 0.3333, 0.2581], ["O", 0.4921, 0.9066, 0.7458], ["Sc", 0.9891, 0.8458, 0.6624], ["Sc", 0.5538, 0.1955, 0.8041], ["Zr", 0.0027, 0.0779, 0.8937], ["Sc", 0.1664, 0.6701, 0.6641], ["O", 0.6739, 0.339, 0.6423], ["N", 0.218, 0.7515, 0.7448], ["O", 0.9283, 0.5712, 0.8472], ["Zr", 0.9334, 0.7155, 0.8761], ["N", 0.0129, 0.6942, 0.6846], ["O", 0.0233, 0.026, 0.6397], ["Sc", 0.8326, 0.757, 0.7523], ["O", 0.5449, 0.7754, 0.9047], ["O", 0.1754, 0.4224, 0.8333], ["Zr", 0.3333, 0.8286, 0.7822], ["Sc", 0.5041, 0.3525, 0.6685], ["Sc", 0.516, 0.1827, 0.8772], ["N", 0.33, 0.8392, 0.6886], ["O", 0.5048, 0.0172, 0.6401], ["Zr", 0.3953, 0.3219, 0.9236], ["O", 0.0643, 0.8757, 0.8502], ["O", 0.6485, 0.7999, 0.9587], ["O", 0.6724, 0.3328, 0.9619], ["O", 0.9086, 0.2695, 0.8204], ["N", 0.7764, 0.7152, 0.8522], ["Sc", 0.7439, 0.0905, 0.8322], ["O", 0.6467, 0.5717, 0.7478], ["O", 0.3097, 0.6398, 0.9577], ["O", 0.3816, 0.4217, 0.7962], ["O", 0.2098, 0.5367, 0.6929], ["N", 0.5083, 0.5094, 0.6434], ["Zr", 0.8617, 0.2634, 0.7734], ["O", 0.3348, 0.6762, 0.6393], ["Sc", 0.7297, 0.4582, 0.728], ["O", 0.4705, 0.7661, 0.7932], ["N", 0.5062, 0.1666, 0.6924], ["O", 0.8296, 0.6795, 0.6405], ["O", 0.1758, 0.3352, 0.6411], ["Zr", 0.1218, 0.6426, 0.939], ["O", 0.7795, 0.9064, 0.7463], ["Sc", 0.2336, 0.0272, 0.8308], ["O", 0.0178, 0.9044, 0.9069], ["Zr", 0.3466, 0.0106, 0.6685], ["Sc", 0.4448, 0.3931, 0.8347], ["Sc", 0.5349, 0.1575, 0.9389], ["N", 0.6672, 0.1094, 0.7901], ["N", 0.5554, 0.2872, 0.7547], ["O", 0.7626, 0.1546, 0.7353], ["Zr", 0.1138, 0.8156, 0.7187], ["O", 0.1866, 0.199, 0.9178], ["N", 0.9783, 0.6056, 0.9091], ["Zr", 0.1755, 0.3849, 0.7231], ["Sc", 0.0974, 0.0936, 0.7637], ["O", 0.8033, 0.3748, 0.696], ["O", 0.0328, 0.1823, 0.7009], ["O", 0.819, 0.6594, 0.9623], ["Sc", 0.6431, 0.9595, 0.9252], ["O", 0.0383, 0.4121, 0.7459], ["O", 0.1662, 0.9999, 0.6871], ["O", 0.3357, 0.1782, 0.6428], ["O", 0.6549, 0.8251, 0.639], ["Sc", 0.8259, 0.0173, 0.709], ["Zr", 0.8888, 0.8875, 0.8273], ["Sc", 0.3424, 0.5159, 0.6626], ["Sc", 0.5997, 0.6628, 0.8781], ["O", 0.3562, 0.5347, 0.7402], ["N", 0.9678, 0.5014, 0.9605], ["O", 0.1751, 0.8474, 0.6394], ["O", 0.9982, 0.5148, 0.6403], ["O", 0.6112, 0.1034, 0.9066], ["N", 0.3652, 0.2003, 0.8529], ["Zr", 0.1555, 0.1766, 0.6687], ["Sc", 0.0267, 0.4868, 0.8257], ["O", 0.177, 0.8332, 0.9584], ["O", 0.9958, 0.1865, 0.7775], ["O", 0.6006, 0.1393, 0.8448], ["O", 0.612, 0.3975, 0.82], ["O", 0.4589, 0.4657, 0.9598], ["Zr", 0.4518, 0.4092, 0.7572], ["Sc", 0.6831, 0.2018, 0.6732], ["O", 0.323, 0.3478, 0.6879], ["O", 0.5913, 0.348, 0.9106], ["N", 0.9414, 0.0779, 0.8528], ["O", 0.3653, 0.1006, 0.9115], ["Sc", 0.0458, 0.5812, 0.7637], ["N", 0.8817, 0.4542, 0.7902], ["Sc", 0.5226, 0.8595, 0.6625], ["O", 0.8415, 0.8543, 0.6883], ["Sc", 0.3438, 0.5798, 0.8124], ["O", 0.9218, 0.6377, 0.7392], ["O", 0.866, 0.7502, 0.7939], ["O", 0.0175, 0.9746, 0.9619], ["Sc", 0.0642, 0.2246, 0.8214], ["O", 0.6698, 0.515, 0.6896], ["Sc", 0.1848, 0.0091, 0.9354], ["Sc", 0.8462, 0.5196, 0.6657], ["O", 0.0404, 0.9171, 0.7435], ["O", 0.3535, 0.169, 0.9609], ["O", 0.7391, 0.9232, 0.8126], ["Sc", 0.8452, 0.8348, 0.9366], ["O", 0.5485, 0.0079, 0.9613], ["N", 0.8403, 0.0072, 0.919], ["O", 0.249, 0.2601, 0.7449], ["O", 0.1071, 0.064, 0.8063], ["Sc", 0.4729, 0.6366, 0.9374], ["Sc", 0.37, 0.722, 0.72], ["Sc", 0.6486, 0.9231, 0.7741], ["O", 0.4683, 0.5808, 0.8458], ["Sc", 0.8011, 0.5611, 0.8144], ["O", 0.7559, 0.657, 0.9092], ["Sc", 0.6678, 0.6863, 0.6687], ["Sc", 0.5647, 0.1173, 0.7346], ["N", 0.1875, 0.6456, 0.8013], ["Zr", 0.7943, 0.5098, 0.9331], ["O", 0.5017, 0.699, 0.6875], ["O", 0.3558, 0.0101, 0.8006], ["O", 0.6888, 0.0249, 0.6822], ["O", 0.4409, 0.4998, 0.9049]]}, "definitions": "The barrier for holes is the channel's valence edge less the insulator's, and that for electrons is the insulator's conduction edge less the channel's. By our own rule, the glass's valence edge passes over one filled level for every 20 anions, which in oxides usually puts it 0.2 to 0.7 eV under the highest, and with nitrogen can put it further. Its conduction edge passes over up to as many empty levels that are spread over fewer than ten atoms.", "run_times": ["r²SCAN and HSE06 on the channel's crystal (4 atoms): 11 s on 16 vCPUs (Intel Xeon).", "melt, quench and vibrations of the glass with PET-MAD, 6 runs (100 atoms): 1,825 to 1,915 s each on 4 vCPUs (AMD EPYC).", "r²SCAN relaxation of the glass in the DFT code, 6 runs (100 atoms): 185 to 1,062 s each on 16 vCPUs (AMD EPYC, Intel Xeon).", "levels of the glass in the DFT code, once with HSE06 and twice with dielectric-dependent PBE0, 6 runs (100 atoms): 205 to 370 s each on 16 vCPUs (AMD EPYC, Intel Xeon).", "melt and quench of the insulator on the channel with PET-MAD, 10 runs (286 atoms): 1,325 to 2,930 s each on 16 vCPUs (AMD EPYC).", "r²SCAN relaxation of the stack in the DFT code, 10 runs (376 atoms): 359 to 1,018 s each on 16 vCPUs (AMD EPYC, Intel Xeon)."]}